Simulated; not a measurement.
{"formula": "Ba2SrWO6", "space_group": "R-3", "property": "point defect", "of": {"defect": "Li on Sr's site"}, "method": {"name": "HSE06 supercell at one k-point, with the atoms held where r²SCAN left them after a search in PBEsol, and corrected for its size", "program": "VASP 6.6.1, with our DFT code for the band gap and the permittivities, and pydefect 0.10.1 for the correction"}, "notes": ["Charges from +1 to −1 were calculated, in a supercell of 60 atoms whose images lie 10.4 Å apart. There, at one mean-value k-point, away from Γ, VASP relaxed ten defect structures with PBEsol, and then, with r²SCAN, the best at each charge that the defect held. A relaxation stops, often at its first step in the second functional, once it is predicted to gain under 4 meV more in the first or 8 meV in the second, and that gain is counted. One that runs out of steps may have up to 50 meV left. The size correction (after Kumagai and Oba) uses a static permittivity of 21 to 43 by axis.", "This Li has no valence electron left to give once the defect's charge is −1, so at +1 the further holes are on the host's atoms. Only the nearest neighbours are listed, so longer bonds may be left out.", "In such a compound of W, HSE06's gap may be too wide as well as too narrow, and the levels' depths err with it.", "The remaining notes are on the crystal's structure and ground state.", "In a wide-gap oxide of Ti, V, Nb, Ta, Mo or W, the gap in r²SCAN is typically 0 to 15% below the measured edge of absorption, by our tests."], "caution": "Some of these results are doubtful; see the notes after them.", "structure": {"cell": {"a": 6.125, "c": 14.634}, "sites": [["Ba", "6c", 0, 0, 0.2525], ["Sr", "3a", 0, 0, 0], ["W", "3b", 0, 0, 0.5], ["O", "18f", 0.0444, 0.4612, 0.2426]], "relaxed_in": "r²SCAN", "starting_structure": "a calculated one from the Materials Project"}, "values": {"host_band_gap_eV": 4.44, "stable_charges": [1, -1], "transition_levels": [{"charges": "+1/-1", "above_valence_band_eV": 1.34, "below_conduction_band_eV": 3.1}]}, "ground_state": {"method": "r²SCAN", "program": "our DFT code", "energy_above_hull_meV_per_atom": 0, "magnetic_order": "none"}, "notes_on_the_results": {"notes": ["VASP then ran HSE06 on three of the defect's structures and on the perfect cell, with the atoms held. Those are the states that were stable in r²SCAN or might become so, and the hybrid hasn't tested any other charge. The valence-band top is the perfect cell's highest level, moved by r²SCAN's step from its k-point to the true top, and the gap of 4.4 eV is HSE06's by our DFT code. These values leave out spin–orbit coupling, which narrows the ground state's gap by 0.02 eV.", "As the Fermi level rises through the gap, the defect's charge goes from +1 to −1. (+1/−1) lies 1.34 eV above the valence-band top and 3.10 eV below the conduction-band bottom. It takes more than one electron at once (negative U), and there the charge 0 lies 0.37 eV higher.", "Counting from the valence-band top, the study from r²SCAN's energies, in the same gap, has (+1/−1) at 1.20 eV.", "At a charge of −1, it has 4 O at 2.07 to 2.61 Å, where Sr had 6 O at 2.43 Å (of which 2 O are now 2.65 Å away), and lies 0.4 Å off the site. At a charge of +1, it has 5 O at 2.01 to 2.63 Å, where Sr had 6 O at 2.43 Å (of which 1 O is now 3.09 Å away), and lies 0.5 Å off the site, and one O atom has moved 0.9 Å off its site, and two O have formed a bond of 1.50 Å.", "Another form of this crystal is 1 meV per atom lower, so this one may be unstable to a distortion that this supercell can't hold."], "on_the_method": {"known_error": "Only two deep acceptors' levels were checked, which were 0.06 and 0.13 eV deeper than measured."}}, "run_times": {"this_property": ["Our DFT code, r²SCAN single point (10 atoms, 4×4×4 k-mesh): 7 s on 4 vCPUs (AMD EPYC).", "Our DFT code, HSE06 single point with band energies (10 atoms, 3×3×3 k-mesh, bands at 2 k-points): 21 s on 16 vCPUs (AMD EPYC).", "Our DFT code, r²SCAN single point with band energies (10 atoms, 5×5×5 k-mesh, bands at 4 k-points): 6 s on 4 vCPUs (AMD EPYC).", "Our DFT code, r²SCAN DFPT Γ-point phonons, permittivity and Born charges with their ground state (10 atoms, 4×4×4 k-mesh, further k-points of its own for the field's response): 17 s on 16 vCPUs (AMD EPYC).", "pydefect, finite-size charge corrections, 10 runs: 2 to 3 s each on 4 vCPUs, summing to 25 s.", "Its runs, timed or not, include those on the perfect crystal, and the semilocal search for the defect's structures."]}}